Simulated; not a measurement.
{"formula": "Fe2O3", "space_group": "R-3c", "property": "relaxed structure and ground state", "method": {"name": "vdW-DF3-opt2", "program": "VASP 6.6.1", "in_general": "The crystal is relaxed with density functional theory in VASP, a plane-wave PAW code, using vdW-DF3-opt2, a nonlocal van der Waals functional, with spin. DFT starts from a learned potential's guess (PET-MAD or PET-OMat) where that lies near the starting structure, and from the starting structure too where the guess goes far. A few collinear magnetic orders are tried wherever a moment survives, and the relaxation keeps the starting symmetry unless such an order lowers it. All this is at 0 K, for perfectly ordered crystals, without zero-point energy, spin–orbit coupling or a Hubbard U. VASP gives the energies, forces and stresses, and our own optimiser moves the atoms and the cell, with the stress corrected for the finite cutoff.", "caveats": ["This functional's exchange is a GGA's, which makes a magnetic insulator's gap far too narrow, or closes it. In our test rev-vdW-DF2 gave NiCl₂ 1.0 eV, where HSE06 gave 4.2."]}, "notes": ["This functional's exchange is a GGA's, which makes a magnetic insulator's gap far too narrow, or closes it. In our test rev-vdW-DF2 gave NiCl₂ 1.0 eV, where HSE06 gave 4.2."], "caution": "Some of these results are doubtful; see the notes after them.", "structure": {"cell": {"a": 4.961, "c": 13.714}, "sites": [["Fe", "12c", 0, 0, 0.1444], ["O", "18e", 0.3091, 0, 0.25]], "relaxed_in": "vdW-DF3-opt2", "starting_structure": "a measured one from the Crystallography Open Database", "before_relaxation": {"space_group": "R-3c", "cell": {"a": 5.036, "c": 13.747}, "sites": [["Fe", "12c", 0, 0, 0.1448], ["O", "18e", 0.3061, 0, 0.25]]}}, "values": {"volume_Å3_per_atom": 9.75, "density_g_per_cm3": 5.44, "formation_energy_eV_per_atom": -1.456, "band_gap_eV": 0.42, "least_direct_gap_eV": 0.44, "magnetic_order": "antiferromagnetic", "net_spin_moment_μB_per_formula_unit": 0.0, "largest_atomic_spin_moment_μB": 3.21}, "measured": ["Measured at an unlisted temperature: a = 5.036 Å and c = 13.747 Å (Maslen et al., Acta Crystallographica B, 1994; COD 2101167). The relaxed volume is 3.2% smaller. In the measured cell, the relaxed fractional coordinates put every atom within 0.02 Å of its measured place."], "notes_on_the_results": {"notes": ["Relaxed Fe₂O₃: space group R-3c, 10 atoms in the primitive cell, 9.75 Å³ per atom, 5.44 g/cm³", "Neighbours: Fe has 6 O (3 at 1.91 and 3 at 2.11 Å) [FeO₆ octahedron, uneven bonds, angles 78 to 102°]. O has 4 Fe (2 at 1.91 and 2 at 2.11 Å). The shortest Fe–Fe distance is 2.90 Å.", "Formation energy: −1.456 eV per atom, from ferromagnetic bcc Fe (space group Im-3m) and O₂ molecules.", "Magnetism: undecided, since the states that were compared may fill their orbitals differently. The results here are for the one that ends lowest, which is antiferromagnetic, with no net moment. Spins are opposed in all of the Fe–Fe pairs at 2.90 Å and in none at 2.93 Å. The moments within atomic spheres, whose radii are about 0.4 of each atom's shortest bond and so grow with it, are Fe ±3.21 μB.", "This is the lowest state found from 28 collinear starts. On one structure close to the final one, rougher runs with fewer k-points give the states these energies in meV per Fe, by the share of Fe–Fe pairs that are opposed: this order (all at 2.90 Å, none at 2.93 Å and all at 3.66 Å), −445; none at 2.90 Å, half at 2.93 Å and half at 3.66 Å, −309; all at 2.90 Å, all at 2.93 Å and none at 3.66 Å, −228; none at 2.90 Å, all at 2.93 Å and all at 3.66 Å, −185; parallel (2.5 μB on Fe), 0. With each relaxed and with the full k-points, this state lies 79 meV per Fe below parallel spins. The list leaves out further states, from −71 up. In the list, the states at −309, −185 and 0 are metals.", "The starting symmetry leaves electrons in a partly filled degenerate level, which this order's lower symmetry splits. Parallel spins weren't found with it split alike, so the difference between the two isn't a coupling of spins alone, and isn't counted as one.", "Band gap (vdW-DF3-opt2): 0.42 eV, indirect, from a point near k = (0.12, 0.49, 0.12) to a point near k = (0.44, 0, 0.86). At their nearest, the two edges' k-points lie 0.19 Å⁻¹ apart. The least direct gap is 0.44 eV, at a point near k = (0.1, 0.49, 0.16). Here k is in the reciprocal axes of the conventional cell."]}, "run_times": {"this_calculation": ["VASP, vdW-DF3-opt2 single point, 26 runs (10 atoms): from 43 s (196 k-points, light settings) to 3.5 min (675 k-points, spin-polarised) on 16 vCPUs, summing to 44 min.", "VASP, vdW-DF3-opt2 single point, 10 runs (spin-polarised, light settings): from 2.7 min (20 atoms, 81 k-points) to 20 min (40 atoms, 64 k-points) on 32 vCPUs (AMD EPYC), summing to 63 min.", "The learned potential PET-OMat, finite-difference Hessian to precondition DFT's relaxation, 8 runs: from 7 s to 11 s (both of those: 10 atoms) on 4 vCPUs (AMD EPYC), summing to 71 s.", "VASP, vdW-DF3-opt2 relaxation, 5 runs (10 atoms, spin-polarised): from 2.9 min (245 k-points, 2 steps) to 36 min (6×6×6 k-mesh, 7 steps) on 16 vCPUs, summing to 64 min.", "VASP, vdW-DF3-opt2 relaxation, 3 runs (spin-polarised): from 20 min (20 atoms, 120 k-points, 6 steps) to 89 min (40 atoms, 60 k-points, 7 steps) on 32 vCPUs (AMD EPYC), summing to 2.2 h.", "VASP, vdW-DF3-opt2 single point with band energies (10 atoms, 6×6×6 k-mesh, bands at 402 k-points, spin-polarised): 9.6 min on 16 vCPUs (Intel Xeon).", "Together these used 134 vCPU-hours."]}}